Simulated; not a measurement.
{"series": "Sb on Zn's site in different crystals", "what_changes": "the host, in order of its band gap", "about": "These values are gathered from the members' own records, and the series may have further members that aren't given here. A pair of members is compared in the methods that have both. The methods disagree on it if two put it in opposite orders, each by more than any stated margin, and it's otherwise too close to tell if one is within that margin. Signs are counted likewise. A percentage is null where the mean size is within the margin. Agreement between methods doesn't show that they're right.", "quantities": [{"quantity": "the donor level, at which it stops being positive, in eV below the conduction-band bottom", "methods_and_checks": ["Each member is one guest atom in a supercell at one k-point, corrected for the cell's size, and usually by a larger cell in r²SCAN, which in narrow gaps has four. With VASP its structures were searched for in PBEsol and relaxed in r²SCAN, with rVV10 where that is named. The hybrids HSE06 and DD-RSH-CAM, in our DFT code, start mainly from those and from each other's, and r²SCAN's levels are set against HSE06's band edges, so the three aren't independent. Spin–orbit coupling is left out. Where an element has several sites, members may be on different ones. A value that isn't settled is left out, and the members' own records have further doubts. On 104 measured levels r²SCAN was 14% of the gap off on average, which passed our mark. It missed on 3d metals on a site and in Ge. On 105 measured levels HSE06 was 13% of the gap off on average, which passed our mark. It missed on 3d metals on a site, on interstitials and in Ge. On 98 measured levels DD-RSH-CAM was 16% of the gap off on average, which passed our mark. It missed on 3d metals on a site, on interstitials, in Ge, on single acceptors, on interstitial hydrogen and on 3d metals. The tests of the method as it's run here weren't blind: the calculation, and our rules for which values count, were refined after results on those cases had been seen, though nothing was fitted to them. In earlier blind tests against measurement, all three passed our mark on hydrogen and missed it on single donors, and r²SCAN passed it on 3d metals and missed it on single acceptors. A level in the gap is never negative, so the tally of signs says nothing here."], "members": [{"member": "ZnO (P6_3mc)", "note": "None is counted, though there may be one, in r²SCAN. It isn't settled in HSE06 and DD-RSH-CAM. It was also given starting structures that our other runs suggested, which other members may have lacked."}, {"member": "ZnInGaO4 (R3m)", "note": "A hydrogen-like model gives it in each method.", "r²SCAN": 0.03, "HSE06": 0.03, "DD-RSH-CAM": 0.03}, {"member": "ZnTe (F-43m)", "r²SCAN+rVV10": 1.02, "HSE06": 0.99, "DD-RSH-CAM": 1.33}, {"member": "ZnSe (F-43m)", "r²SCAN": 0.6, "HSE06": 0.57, "DD-RSH-CAM": 0.91}, {"member": "MgZn7Se8 (F-43m)", "r²SCAN": 0.55, "HSE06": 0.53, "DD-RSH-CAM": 0.9}, {"member": "Zn2SnO4 (P4_122)", "note": "A hydrogen-like model gives it in each method.", "r²SCAN": 0.03, "HSE06": 0.03, "DD-RSH-CAM": 0.03}, {"member": "MgZn3Se4 (P-43m)", "r²SCAN": 0.7, "HSE06": 0.68, "DD-RSH-CAM": 1.06}, {"member": "Zn4SeS3 (P-43m)", "r²SCAN": 0.96, "HSE06": 0.91, "DD-RSH-CAM": 1.17}, {"member": "MgZnSe2 (P-4m2)", "r²SCAN+rVV10": 0.94, "HSE06": 0.9, "DD-RSH-CAM": 1.3}, {"member": "MgZnO2 (Pmc2_1)", "note": "None is counted, though there may be one, in r²SCAN. It isn't settled in HSE06 and DD-RSH-CAM."}, {"member": "ZnS (F-43m)", "r²SCAN": 1.18, "HSE06": 1.14, "DD-RSH-CAM": 1.39}], "agreement": {"margin": 0.05, "all methods": {"on_each_member's_sign": {"agree": 7, "disagree": 0, "too_close_to_tell": 2}, "on_each_pair's_order": {"agree": 32, "disagree": 0, "too_close_to_tell": 4}}, "DD-RSH-CAM against HSE06": {"on_each_member's_sign": {"agree": 7, "disagree": 0, "too_close_to_tell": 2}, "on_each_pair's_order": {"agree": 32, "disagree": 0, "too_close_to_tell": 4}, "mean_difference": 0.26, "mean_absolute_difference_as_percent_of_the_mean_size": 40.5, "mean_absolute_difference_in_changes_between_members_as_percent_of_their_mean_size": 36.4}, "r²SCAN against HSE06": {"on_each_member's_sign": {"agree": 5, "disagree": 0, "too_close_to_tell": 2}, "on_each_pair's_order": {"agree": 19, "disagree": 0, "too_close_to_tell": 2}, "mean_difference": 0.0229, "mean_absolute_difference_as_percent_of_the_mean_size": 4.1, "mean_absolute_difference_in_changes_between_members_as_percent_of_their_mean_size": 4.6}, "r²SCAN+rVV10 against HSE06": {"on_each_member's_sign": {"agree": 2, "disagree": 0}, "on_each_pair's_order": {"agree": 1, "disagree": 0}, "mean_difference": 0.035, "mean_absolute_difference_as_percent_of_the_mean_size": 3.7, "mean_absolute_difference_in_changes_between_members_as_percent_of_their_mean_size": 11.1}}}, {"quantity": "the acceptor level, at which it turns negative, in eV above the valence-band top", "methods_and_checks": ["Each member is one guest atom in a supercell at one k-point, corrected for the cell's size, and usually by a larger cell in r²SCAN, which in narrow gaps has four. With VASP its structures were searched for in PBEsol and relaxed in r²SCAN, with rVV10 where that is named. The hybrids HSE06 and DD-RSH-CAM, in our DFT code, start mainly from those and from each other's, and r²SCAN's levels are set against HSE06's band edges, so the three aren't independent. Spin–orbit coupling is left out. Where an element has several sites, members may be on different ones. A value that isn't settled is left out, and the members' own records have further doubts. On 104 measured levels r²SCAN was 14% of the gap off on average, which passed our mark. It missed on 3d metals on a site and in Ge. On 105 measured levels HSE06 was 13% of the gap off on average, which passed our mark. It missed on 3d metals on a site, on interstitials and in Ge. On 98 measured levels DD-RSH-CAM was 16% of the gap off on average, which passed our mark. It missed on 3d metals on a site, on interstitials, in Ge, on single acceptors, on interstitial hydrogen and on 3d metals. The tests of the method as it's run here weren't blind: the calculation, and our rules for which values count, were refined after results on those cases had been seen, though nothing was fitted to them. In earlier blind tests against measurement, all three passed our mark on hydrogen and missed it on single donors, and r²SCAN passed it on 3d metals and missed it on single acceptors. A level in the gap is never negative, so the tally of signs says nothing here."], "members": [{"member": "ZnO (P6_3mc)", "note": "None is counted, though there may be one, in r²SCAN. It isn't settled in HSE06 and DD-RSH-CAM. It was also given starting structures that our other runs suggested, which other members may have lacked."}, {"member": "ZnInGaO4 (R3m)", "note": "None is counted, though there may be one, in each method."}, {"member": "ZnTe (F-43m)", "r²SCAN+rVV10": 1.69, "HSE06": 1.72, "DD-RSH-CAM": 1.94}, {"member": "ZnSe (F-43m)", "note": "None is counted, though there may be one, in HSE06.", "r²SCAN": 2.41, "DD-RSH-CAM": 2.76}, {"member": "MgZn7Se8 (F-43m)", "r²SCAN": 2.41, "HSE06": 2.44, "DD-RSH-CAM": 2.86}, {"member": "Zn2SnO4 (P4_122)", "note": "None is counted, though there may be one, in each method."}, {"member": "MgZn3Se4 (P-43m)", "r²SCAN": 2.48, "HSE06": 2.49, "DD-RSH-CAM": 2.94}, {"member": "Zn4SeS3 (P-43m)", "r²SCAN": 2.71, "HSE06": 2.69, "DD-RSH-CAM": 3.13}, {"member": "MgZnSe2 (P-4m2)", "r²SCAN+rVV10": 2.57, "HSE06": 2.53, "DD-RSH-CAM": 2.99}, {"member": "MgZnO2 (Pmc2_1)", "note": "None is counted, though there may be one, in r²SCAN. It isn't settled in HSE06 and DD-RSH-CAM."}, {"member": "ZnS (F-43m)", "r²SCAN": 2.97, "HSE06": 2.94, "DD-RSH-CAM": 3.37}], "agreement": {"margin": 0.05, "all methods": {"on_each_member's_sign": {"agree": 7, "disagree": 0}, "on_each_pair's_order": {"agree": 16, "disagree": 0, "too_close_to_tell": 3}}, "HSE06 against DD-RSH-CAM": {"on_each_member's_sign": {"agree": 6, "disagree": 0}, "on_each_pair's_order": {"agree": 13, "disagree": 0, "too_close_to_tell": 2}, "mean_difference": -0.403, "mean_absolute_difference_as_percent_of_the_mean_size": 14.0, "mean_absolute_difference_in_changes_between_members_as_percent_of_their_mean_size": 16.2}, "r²SCAN against DD-RSH-CAM": {"on_each_member's_sign": {"agree": 5, "disagree": 0}, "on_each_pair's_order": {"agree": 9, "disagree": 0, "too_close_to_tell": 1}, "mean_difference": -0.416, "mean_absolute_difference_as_percent_of_the_mean_size": 13.8, "mean_absolute_difference_in_changes_between_members_as_percent_of_their_mean_size": 18.1}, "r²SCAN+rVV10 against DD-RSH-CAM": {"on_each_member's_sign": {"agree": 2, "disagree": 0}, "on_each_pair's_order": {"agree": 1, "disagree": 0}, "mean_difference": -0.335, "mean_absolute_difference_as_percent_of_the_mean_size": 13.6, "mean_absolute_difference_in_changes_between_members_as_percent_of_their_mean_size": 16.2}}}, {"quantity": "formation energy from the elements at 0 K, with the Fermi level in mid-gap, in eV", "methods_and_checks": ["The guest comes from its element at 0 K, and any atom that it replaces returns to its own, so no compound limits their chemical potentials. The Fermi level is in the middle of HSE06's gap, and each method has its own lowest charge there. The elements have r²SCAN's structures and magnetic orders in each method, but for weak moments and moves worth under 0.05 eV, and any change that r²SCAN found in a larger supercell is added in each. Unless it's noted otherwise, the r²SCAN and rev-vdW-DF2 values are VASP's, shifted by our DFT code's difference from it on single points in r²SCAN. The HSE06 value comes from the same code and supercells as its levels, with no dispersion forces. The rev-vdW-DF2 value comes from single points in VASP on r²SCAN's structures and spins, at each charge within 0.5 eV of the lowest in r²SCAN. HSE06's and rev-vdW-DF2's formation energies haven't been checked against measurements."], "members": [{"member": "ZnO (P6_3mc)", "note": "The charge in mid-gap is +3 in r²SCAN, +1 in rev-vdW-DF2. It was also given starting structures that our other runs suggested, which other members may have lacked.", "r²SCAN": 1.23, "rev-vdW-DF2": 1.16}, {"member": "ZnInGaO4 (R3m)", "r²SCAN": -0.18, "HSE06": -0.14, "rev-vdW-DF2": -0.07}, {"member": "ZnTe (F-43m)", "r²SCAN+rVV10": 2.77, "HSE06": 3.04, "rev-vdW-DF2": 2.56}, {"member": "ZnSe (F-43m)", "r²SCAN": 2.84, "HSE06": 3.0, "rev-vdW-DF2": 2.48}, {"member": "MgZn7Se8 (F-43m)", "r²SCAN": 2.65, "HSE06": 2.86, "rev-vdW-DF2": 2.35}, {"member": "Zn2SnO4 (P4_122)", "note": "The charge in mid-gap is +3 in r²SCAN, +3 in HSE06, +1 in rev-vdW-DF2.", "r²SCAN": 1.12, "HSE06": 1.29, "rev-vdW-DF2": 0.93}, {"member": "MgZn3Se4 (P-43m)", "r²SCAN": 2.62, "HSE06": 2.81, "rev-vdW-DF2": 2.28}, {"member": "Zn4SeS3 (P-43m)", "r²SCAN": 3.09, "HSE06": 3.27, "rev-vdW-DF2": 2.74}, {"member": "MgZnSe2 (P-4m2)", "r²SCAN+rVV10": 2.51, "HSE06": 2.76, "rev-vdW-DF2": 2.24}, {"member": "MgZnO2 (Pmc2_1)", "r²SCAN": 2.0, "rev-vdW-DF2": 1.62}, {"member": "ZnS (F-43m)", "r²SCAN": 3.45, "HSE06": 3.6, "rev-vdW-DF2": 3.07}], "agreement": {"margin": 0.1, "all methods": {"on_each_member's_sign": {"agree": 10, "disagree": 0, "too_close_to_tell": 1}, "on_each_pair's_order": {"agree": 47, "disagree": 0, "too_close_to_tell": 4}}, "r²SCAN against rev-vdW-DF2": {"on_each_member's_sign": {"agree": 8, "disagree": 0, "too_close_to_tell": 1}, "on_each_pair's_order": {"agree": 35, "disagree": 0, "too_close_to_tell": 1}, "mean_difference": 0.251, "mean_absolute_difference_as_percent_of_the_mean_size": 14.9, "mean_absolute_difference_in_changes_between_members_as_percent_of_their_mean_size": 15.4}, "HSE06 against rev-vdW-DF2": {"on_each_member's_sign": {"agree": 8, "disagree": 0, "too_close_to_tell": 1}, "on_each_pair's_order": {"agree": 32, "disagree": 0, "too_close_to_tell": 4}, "mean_difference": 0.434, "mean_absolute_difference_as_percent_of_the_mean_size": 21.6, "mean_absolute_difference_in_changes_between_members_as_percent_of_their_mean_size": 16.0}, "r²SCAN+rVV10 against rev-vdW-DF2": {"on_each_member's_sign": {"agree": 2, "disagree": 0}, "on_each_pair's_order": {"agree": 1, "disagree": 0}, "mean_difference": 0.24, "mean_absolute_difference_as_percent_of_the_mean_size": 10.0, "mean_absolute_difference_in_changes_between_members_as_percent_of_their_mean_size": 18.7}}}]}